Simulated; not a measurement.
{"formula": "Rb3ScV2O8", "space_group": "P-3m1", "property": "band gap", "method": {"name": "HSE06, without phonons or spin–orbit coupling, but for the values that name the coupling", "program": "dft"}, "structure": {"cell": {"a": 5.839, "c": 7.793}, "sites": [["Rb", "1a", 0, 0, 0], ["Rb", "2d", "1/3", "2/3", 0.2934], ["Sc", "1b", 0, 0, 0.5], ["V", "2d", "1/3", "2/3", 0.73], ["O", "2d", "1/3", "2/3", 0.9417], ["O", "6i", 0.1712, 0.8288, 0.6568]], "relaxed_in": "r²SCAN", "starting_structure": "a calculated one from the Materials Project"}, "values": {"band_gap_eV": 4.72, "gap_type": "indirect", "valence_top_at": "M", "conduction_bottom_at": "Γ", "least_direct_gap_eV": 4.83, "least_direct_gap_at": "Γ", "band_gap_with_spin_orbit_eV": 4.71}, "ground_state": {"method": "r²SCAN", "program": "dft", "energy_above_hull_meV_per_atom": 0, "band_gap_eV": 3.54, "magnetic_order": "none"}, "notes_on_the_results": {"notes": ["The gap with spin–orbit coupling is HSE06's, less the 0.01 eV that the coupling takes from the gap in r²SCAN on this structure."], "on_the_method": {"known_error": "In our tests on 35 oxides of early transition metals to which it gave over 4 eV, HSE06's gap was always wider than the measured one, mostly an edge of absorption, by 1.0 eV on average."}}, "run_times": {"this_property": ["HSE06 single point with band energies (14 atoms, 36 k-points, bands at 3 k-points): 18 s on 16 vCPUs (Intel Xeon).", "r²SCAN+SOC single point with band energies (14 atoms, 48 k-points, with a search for the band edges over many further k-points): 5 s on 16 vCPUs (AMD EPYC).", "Together these used 6.1 vCPU-minutes.", "Of these, the runs added for a study of the band edges with spin–orbit coupling (methods run: r²SCAN+SOC) used 80 vCPU-seconds.", "A calculation may also rest on runs that weren't added for it."]}}